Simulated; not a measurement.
{"formula": "Rb2CuVS4", "space_group": "Fddd", "property": "the gap in a hybrid whose share of exact exchange follows the crystal's screening", "method": {"name": "a dielectric-dependent hybrid, starting from the crystal as relaxed in r²SCAN+rVV10", "program": "dft", "run_in": "DD-r²SCANH with spin–orbit coupling", "in_general": "DD-r²SCANH is r²SCAN with a share 1/ε∞ of exact exchange at every range. Elements beyond Ni bring spin–orbit coupling, except beside some lanthanides. Zero-point motion, narrowing wide gaps by up to 1 eV, is omitted. Allowing for both, over 39 solids (Riemelmoser et al., 2026, Nat. Commun. 17, 8323) its mean error was 0.1 eV for gaps under 4.5 eV and 0.4 above. HSE06 rivals it only below 2 eV. The DFT code gives the permittivity and the levels, and our own scripts find the band edges among them.", "caveats": ["This hybrid has no fitted number, but its authors chose r²SCAN as its base by agreement with measured band gaps, and this crystal may have been among those compared."]}, "caution": "Some of these results are doubtful; see the notes after them.", "structure": {"origin_choice": 2, "cell": {"a": 5.405, "b": 13.221, "c": 23.186}, "sites": [["Rb", "16g", 0.125, 0.125, 0.4462], ["Cu", "8a", 0.125, 0.125, 0.125], ["V", "8b", 0.125, 0.125, 0.625], ["S", "32h", 0.1073, 0.2801, 0.9286]], "relaxed_in": "r²SCAN+rVV10", "starting_structure": "a measured one from the Crystallography Open Database"}, "values": {"band_gap_by_DD-r²SCANH_in_eV": 3.0, "excess_of_the_least_direct_gap_over_the_band_gap_by_DD-r²SCANH_in_eV": 0.26, "electronic_permittivity_by_r²SCAN": 4.53}, "notes_on_the_results": {"notes": ["The DFT code calculated the crystal as relaxed in r²SCAN+rVV10, with no atom moved, in the dielectric-dependent hybrid DD-r²SCANH, which here is r²SCAN with 22.1% exact exchange at every range.", "That share is the inverse of the electronic permittivity, which by perturbation theory in r²SCAN is 4.53, the mean of the principal values 3.74, 4.04 and 5.82. One share is a rough description of screening that differs so much by direction.", "Band gap in DD-r²SCANH, with spin–orbit coupling: 3.00 eV, indirect, from a point near k = (0.5, 0, 0.17) to a point near k = (0, 0, 0.67). The least direct gap is 3.26 eV, at a point near k = (0.47, 0, 0). Without the coupling the band gap is the same. The change that the coupling makes was found on a coarser k-mesh. Here k is in the reciprocal axes of the conventional cell."]}, "run_times": {"this_calculation": ["r²SCAN DFPT permittivity and Born charges with their ground state (16 atoms, 40 k-points, 40-point k-mesh for the density and further k-points of its own for the field's response): 20 s on 16 vCPUs (AMD EPYC).", "r²SCAN-based global hybrid single point with band energies (16 atoms, 40 k-points, bands at 3 k-points): 2.4 min on 32 vCPUs (AMD EPYC).", "r²SCAN-based global hybrid single point with band energies (16 atoms, 15 k-points, bands at 7 k-points): 1.9 min on 16 vCPUs (AMD EPYC).", "r²SCAN+SOC single point with band energies (16 atoms, 20 k-points, with a search for the band edges over many further k-points): 16 s on 16 vCPUs (AMD EPYC).", "r²SCAN-based global hybrid+SOC single point with band energies (16 atoms, 15 k-points, bands at 5 k-points): 6.0 min on 32 vCPUs (Intel Xeon).", "Together these used 5.1 vCPU-hours."]}}